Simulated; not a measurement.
{"formula": "SrIr2P2", "space_group": "P3_221", "property": "Seebeck coefficient against doping and temperature", "of": {"carriers": "electrons"}, "method": {"name": "Boltzmann equation at a constant relaxation time, on r²SCAN's bands with spin–orbit coupling", "program": "The DFT code and BoltzTraP2 26.3.1", "known_error": "In our tests on 18 doped crystals with gaps under 1 eV in r²SCAN, it missed 76 measured coefficients by 24 μV/K in the median, and nine in ten by under 100."}, "notes": ["BoltzTraP2 interpolated the bands from 358 k-points that symmetry leaves distinct, and misses further points near the edges by about 2 meV.", "The undoped values hang on the gap, and the coefficient above all on the assumption that electrons and holes have the same relaxation time.", "Each mass is that of one parabolic band with as many electrons and the same conductivity or Seebeck coefficient. Those are of the electrons alone, and count the undoped crystal's own among them.", "The values without an axis are for grains of all orientations side by side.", "While one sign of carrier conducts, the coefficient depends on how the relaxation time changes with energy, and not on its length. The second set of values has scattering in proportion to the density of states, which in doped crystals missed measurements by more, nearly always falling short, and sometimes had the wrong sign.", "Doping only moves the Fermi level in the static crystal's bands, which is crude at 10²¹ per cm³. Phonon drag and polarons are left out, and whether the crystal can be so doped or so heated isn't calculated.", "The remaining notes are on the crystal's structure and ground state.", "The ground state's two gaps alone don't show whether spin–orbit coupling has inverted the bands.", "With spin–orbit coupling a gap in r²SCAN is usually too narrow, unless the bands are inverted, so it needn't be nearer the real one than the gap without."], "caution": "Some of these results are doubtful; see the notes after them.", "values": {"net_doping_per_cm3": [1e+18, 1e+19, 1e+20, 1e+21], "seebeck_coefficient_microvolt_per_K": {"300 K": [-473, -385, -204, -81], "600 K": [-63, -137, -275, -125], "900 K": [-56, -67, -157, -152]}, "seebeck_coefficient_with_scattering_by_density_of_states_microvolt_per_K": {"300 K": [-404, -300, -125, -42], "600 K": [-59, -115, -206, -87], "900 K": [-54, -63, -128, -118]}, "seebeck_coefficient_by_axis_microvolt_per_K": {"a": {"300 K": [-498, -389, -208, -82], "600 K": [-151, -212, -284, -123], "900 K": [-130, -139, -202, -147]}, "c": {"300 K": [-434, -378, -196, -78], "600 K": [43, -38, -259, -129], "900 K": [31, 18, -93, -159]}}, "conductivity_over_relaxation_time_1e18_per_ohm_m_s": {"300 K": [0.049, 0.41, 3.7, 26], "600 K": [1.0, 1.1, 3.0, 23], "900 K": [4.0, 4.0, 4.7, 21]}, "conductivity_over_relaxation_time_by_axis_1e18_per_ohm_m_s": {"a": {"300 K": [0.044, 0.38, 3.4, 26], "600 K": [0.82, 0.9, 2.8, 23], "900 K": [3.2, 3.2, 4.1, 20]}, "c": {"300 K": [0.058, 0.47, 4.2, 27], "600 K": [1.4, 1.4, 3.3, 25], "900 K": [5.5, 5.5, 5.9, 23]}}, "undoped_seebeck_coefficient_microvolt_per_K": {"300 K": -73, "600 K": -54, "900 K": -54}, "undoped_seebeck_coefficient_with_scattering_by_density_of_states_microvolt_per_K": {"300 K": -83, "600 K": -52, "900 K": -53}, "undoped_seebeck_coefficient_by_axis_microvolt_per_K": {"a": {"300 K": -163, "600 K": -144, "900 K": -129}, "c": {"300 K": 40, "600 K": 52, "900 K": 32}}, "undoped_conductivity_over_relaxation_time_1e18_per_ohm_m_s": {"300 K": 0.026, "600 K": 1.0, "900 K": 3.9}, "undoped_conductivity_over_relaxation_time_by_axis_1e18_per_ohm_m_s": {"a": {"300 K": 0.021, "600 K": 0.81, "900 K": 3.2}, "c": {"300 K": 0.034, "600 K": 1.4, "900 K": 5.5}}, "undoped_carriers_of_each_sign_per_cm3": {"300 K": 3.4e+17, "600 K": 1.9e+19, "900 K": 9.6e+19}, "fermi_level_above_the_conduction_band_bottom_eV": {"300 K": [-0.11, -0.05, 0.02, 0.13], "600 K": [-0.13, -0.12, -0.04, 0.11], "900 K": [-0.13, -0.13, -0.09, 0.08]}, "conductivity_mass_in_electron_masses": {"300 K": [0.69, 0.7, 0.76, 1.1], "600 K": [0.97, 0.97, 0.99, 1.2], "900 K": [1.2, 1.2, 1.2, 1.4]}, "seebeck_mass_in_electron_masses": {"300 K": [2.0, 2.0, 2.1, 2.8], "600 K": [2.3, 2.3, 2.4, 2.4], "900 K": [2.3, 2.3, 2.3, 2.2]}, "highest_power_factor_over_relaxation_time_1e10_W_per_m_K2_s": {"300 K": 18, "600 K": 39, "900 K": 48}, "doping_at_that_power_factor_per_cm3": {"300 K": 7e+20, "600 K": 6e+20, "900 K": 9e+20}, "seebeck_coefficient_at_that_power_factor_microvolt_per_K": {"300 K": -99, "600 K": -160, "900 K": -160}, "with_a_coefficient_of_at_least_100_microvolt_per_K": {"highest_power_factor_over_relaxation_time_1e10_W_per_m_K2_s": {"300 K": 18}, "doping_at_that_power_factor_per_cm3": {"300 K": 6e+20}, "seebeck_coefficient_at_that_power_factor_microvolt_per_K": {"300 K": -100}}, "gap_of_these_bands_eV": 0.27}, "structure": {"cell": {"a": 6.729, "c": 7.11}, "sites": [["Sr", "3a", 0.3997, 0, "2/3"], ["Ir", "3a", 0.8707, 0, "2/3"], ["Ir", "3b", 0.4902, 0, "1/6"], ["P", "6c", 0.1232, 0.7839, 0.0422]], "relaxed_in": "r²SCAN", "starting_structure": "a calculated one from the Materials Project"}, "ground_state": {"method": "r²SCAN", "program": "dft", "energy_above_hull_meV_per_atom": 0, "magnetic_order": "none"}, "notes_on_the_results": {"notes": ["The undoped crystal's own electrons and holes change the coefficient by 10 μV/K or more up to 10¹⁸ per cm³ at 300 K, up to 10²⁰ at 600 K and up to 10²⁰ at 900 K, and the second set's often at heavier doping and lower temperature too. Those values hang on the gap, and on giving electrons and holes the same relaxation time. r²SCAN usually makes a gap too narrow. HSE06 gives these bands a gap of 0.51 eV.", "The bands have a gap of 0.27 eV, against a gap of 0.38 eV without spin–orbit coupling.", "Within 0.3 eV of their bottom, the conduction bands have minima at a point near k = (0, 0.3, 0.2) (6 valleys, with one spin), at a point near k = (0.28, 0, 0.12) (6 valleys, with one spin, 0.01 eV higher), at a point near k = (0.43, 0, 0.45) (6 valleys, with one spin, 0.09 eV higher), at a point near k = (0, 0.32, 0.23) (6 valleys, with one spin, 0.12 eV higher) and further off at other points. Here k is in the reciprocal axes of the conventional cell. Valleys with a barrier of under 15 meV between them count as one. Where the coupling parts the spins, a valley that is named for a point may lie beside it.", "The highest power factor is sought among the dopings of 10¹⁷ to 10²¹ per cm³ that give the coefficient the carriers' own sign, and leave the Fermi level within 0.5 eV of the gap. At 300 K its coefficient is under 100 μV/K in size, so the carriers' own conduction of heat would leave a poor thermoelectric.", "The remaining notes are on the crystal's structure and ground state.", "In r²SCAN, a gap as narrow as this crystal's is often half the real one, or less."]}, "run_times": {"this_property": ["r²SCAN+SOC single point with band energies, 4 runs (15 atoms, 100 k-points): from 32 s (bands at 10 k-points) to 3.6 min (bands at 227 k-points) on 16 vCPUs (AMD EPYC), summing to 6.4 min.", "BoltzTraP2, band interpolation and Boltzmann transport (15 atoms, 18 bands, 358 irreducible k-points): 15 s on 4 vCPUs (AMD EPYC).", "BoltzTraP2, band interpolation and search for valleys (15 atoms, 18 bands, 358 irreducible k-points): 9 s on 4 vCPUs (AMD EPYC).", "Together these used 1.7 vCPU-hours."]}}